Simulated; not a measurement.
{"formula": "BeCdSi2P4", "space_group": "I-4", "property": "point defect", "of": {"defect": "Si on Be's site"}, "method": {"name": "HSE06 supercell at one k-point, with the atoms held where r²SCAN left them after a search in PBEsol, and corrected for its size", "program": "VASP 6.6.1, with our DFT code for the band gap and the permittivities, and pydefect 0.10.1 for the correction"}, "notes": ["Charges from +2 to 0 were calculated, in a supercell of 48 atoms whose images lie 10.0 Å apart. There, at one mean-value k-point, away from Γ, VASP relaxed ten defect structures with PBEsol, and then, with r²SCAN, the best at each charge that the defect held. A relaxation stops, often at its first step in the second functional, once it is predicted to gain under 4 meV more in the first or 8 meV in the second, and that gain is counted. One that runs out of steps may have up to 50 meV left. The size correction (after Kumagai and Oba) uses a static permittivity of 11.1 to 11.3 by axis.", "Only the nearest neighbours are listed, so longer bonds may be left out.", "The remaining notes are on the crystal's structure and ground state.", "The gap in r²SCAN is typically 20 to 30% too narrow, by our tests."], "caution": "Some of these results are doubtful; see the notes after them.", "structure": {"cell": {"a": 5.376, "c": 10.466}, "sites": [["Be", "2a", 0, 0, 0], ["Cd", "2c", 0, 0.5, 0.25], ["Si", "2b", 0, 0, 0.5], ["Si", "2d", 0, 0.5, 0.75], ["P", "8g", 0.2257, 0.2668, 0.8856]], "relaxed_in": "r²SCAN", "starting_structure": "a calculated one from the Open Quantum Materials Database"}, "values": {"host_band_gap_eV": 2.06, "stable_charges": [2, 1, 0], "further_charges_may_be_stable": true, "transition_levels": [{"charges": "+2/+1", "above_valence_band_eV": 1.27, "below_conduction_band_eV": 0.79}, {"charges": "+1/0", "above_valence_band_eV": 1.67, "below_conduction_band_eV": 0.39}]}, "ground_state": {"method": "r²SCAN", "program": "our DFT code", "energy_above_hull_meV_per_atom": 48, "magnetic_order": "none"}, "notes_on_the_results": {"notes": ["VASP then ran HSE06 on three of the defect's structures and on the perfect cell, with the atoms held. Those are the states that were stable in r²SCAN or might become so, and the hybrid hasn't tested any other charge. The valence-band top is the perfect cell's highest level, moved by r²SCAN's step from its k-point to the true top, and the gap of 2.1 eV is HSE06's by our DFT code.", "As the Fermi level rises through the gap, the defect's charge goes from +2 to +1, then 0. (+2/+1) lies 1.27 eV above the valence-band top and 0.79 eV below the conduction-band bottom. (+1/0) lies 1.67 eV above the valence-band top and 0.39 eV below the conduction-band bottom. No negative state was found to be stable in the gap.", "Counting from the valence-band top, the study from r²SCAN's energies, in the same gap, has (+2/+1) at 1.22 eV; (+1/0) at 1.68 eV.", "At a charge of +2, it has 4 P at 2.29 Å, where Be had 4 P at 2.23 Å. At a charge of +1, with one unpaired electron and 64% of the atoms' spin on three Si and one P, it has 4 P at 2.28 to 2.31 Å, where Be had 4 P at 2.23 Å. At a charge of 0, it has 4 P at 2.27 to 2.34 Å, where Be had 4 P at 2.23 Å.", "No run was made at a negative charge, since the search stops where PBEsol shows no level of the defect's own for more electrons, so such a state isn't ruled out."], "on_the_method": {"known_error": "This sort of defect wasn't checked systematically, but donors' levels deeper than 0.1 eV were 0.3 eV from measured ones on average, and anion vacancies' 0.5 eV."}}, "run_times": {"this_property": ["Our DFT code, r²SCAN single point (8 atoms, 75 k-points): 6 s on 4 vCPUs (Intel Xeon Platinum 8488C).", "Our DFT code, HSE06 single point with band energies (8 atoms, 75 k-points, bands at 3 k-points): 46 s on 16 vCPUs (AMD EPYC).", "Our DFT code, r²SCAN single point with band energies (8 atoms, 128 k-points, bands at 4 k-points): 6 s on 4 vCPUs (AMD EPYC).", "Our DFT code, r²SCAN DFPT Γ-point phonons, permittivity and Born charges with their ground state (8 atoms, 5×5×5 k-mesh, further k-points of its own for the field's response): 25 s on 16 vCPUs (AMD EPYC).", "pydefect, finite-size charge corrections, 10 runs: 2 to 4 s each on 4 vCPUs (AMD EPYC), summing to 25 s.", "Its runs, timed or not, include those on the perfect crystal, and the semilocal search for the defect's structures."]}}